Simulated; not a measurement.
{"step": "SiHCl3* → SiHCl2* + Cl*", "covered_by": "Si*, 16 in the cell, or 13.7 a nm²", "face": "CoSi(100)", "about": "Part of a network of reactions for the thermal atomic layer deposition of CoSi on itself. The slab was cut from the crystal at rev-vdW-DF2's lattice (a = 4.419 Å), and is 7.5 Å thick, with its lowest 50% of atoms held and Co and Si outermost. In rev-vdW-DF2 it had the lowest surface energy, by only 1 to 3%, of 29 endings of 6 low-index faces that aren't polar, each in its smallest cell, at chemical potentials midway between those of the film's equilibria with its two neighbouring solids. In rev-vdW-DF2's tests of this slab with Cl, CO and an adatom, a finer k-mesh than the energies' moved an energy of adsorption by up to 0.008 eV (0.5%), a wider cell (where the site was the same) by 0.005 eV (0.3%), and more held layers by 0.01 eV (0.7%), where the percentages are of those energies' mean size. The clean slab has no moment in rev-vdW-DF2, but r²SCAN+rVV10 has a magnetic state that is 20 meV an atom lower, which isn't used.", "method": "Plane-wave PAW DFT in our DFT code. rev-vdW-DF2 made the structures and vibrations, from starts that learned potentials proposed, and r²SCAN+rVV10, optB88-vdW and RPBE are single points on those structures. optB88-vdW is close kin to rev-vdW-DF2, so their agreement shows little. RPBE has no dispersion, so it binds large fragments too weakly, to the slab and to each other. A star marks what is adsorbed. Energies are electronic, with no zero-point energy unless they say so. PET-MAD ran with D3 dispersion. The slab is Co48Si48, with its lowest 48 atoms held, in a cell of 1.17 nm² by 27.5 Å, with a dipole correction. Its k-mesh is 2×2 shifted for structures and 3×3 for energies, which are extrapolated from a Gaussian smearing of 0.2 eV. Each energy had a search for lower electronic states. rev-vdW-DF2's also tested for a magnet, and the other methods have spin only where it found one. In a bond or a structure the slab's atoms are marked (s) and the layer's (l), and z is from the slab's highest atom under the layer alone. Atoms count as bonded within 1.22 times the sum of their covalent radii plus 0.1 Å, and hollows of different stacking aren't told apart. Wavenumbers are with the slab held still, so by the reduced mass the stretch of a bond to one of its atoms is too low, by up to about half where that atom is much the lighter. The layer is held still too, so the stretch of a heavy atom's bond to one of its light atoms can be several times too low. The layer serves as the surface. Its atoms stay near their places in the lowest arrangement found in which all touch the slab, and none of the slab's moves by over about 1.8 Å. Each energy is taken against that layer alone. Whatever the equation names is added to the whole layer. Whether such a layer would form, or last at a process's temperature, isn't tested here. Each reactant and product is at its lowest found, in a cell of its own with the whole layer. But SiHCl3* was sought by landing the free molecule, so a lower form may lie behind a barrier. A path may pass through such a form, and the values still count from the given one.", "the_layer_alone_in_rev-vdW-DF2": {"copies_by_their_bonds": {"Si to 1 Co and 1 Si": 6, "Si to 2 Co and 1 Si": 3, "Si to 1 Co": 2, "Si to 2 Co and 2 Si": 2, "Si to 1 Si": 2, "Si to 2 Co and 3 Si": 1}, "contacts_of_bonding_length_between_copies": {"Si–Si": 22}}, "search": "The learned potential PET-MAD began 18 scans and 40 guesses with the bonds half made, and refined the lowest. DFT tried 2 of its lowest paths, and a lower one may exist. Moves between sites are taken to be faster than the step.", "known_errors": ["Against 15 barriers of small molecules on Ru, Rh, Ir and NiAl, derived from measurements (three are those of functionals that match molecular beams, one of them RPBE), the mean absolute error was 0.41 eV (46% of the mean size) in rev-vdW-DF2, 0.50 (55%) in r²SCAN+rVV10, 0.35 (39%) in optB88-vdW and 0.16 (18%) in RPBE. On average rev-vdW-DF2 put the 7 from the gas 0.56 eV (77%) too low, the 5 splittings on the surface 0.29 eV (31%) too low and the 3 recombinations 0.28 eV (22%) too high. In rev-vdW-DF2, 29 differences between them of over 0.2 eV (0.87 on average) were 58% off, and 86% had the right sign. So rev-vdW-DF2 missed our pass mark (0.2 eV and 25%, with differences under 50% off and 85% right in sign). RPBE met it. Trends between faces are barely tested. No measured case had a halogen, a precursor or a large ligand, or was on Mo or a silicide.", "That check is of clean faces. Among spectators only two values were checked, water's binding among O on Ru and CO's barrier to burning among O on Rh (with 0.44 of a layer, against the measured 0.5), and the mean absolute error was 0.18 eV (20% of the mean size) in rev-vdW-DF2, 0.33 (37%) in r²SCAN+rVV10, 0.18 (21%) in optB88-vdW and 0.27 (30%) in RPBE. These are too few for a pass.", "A lower arrangement may exist. A fragment that is no step's reactant has seldom had such a start.", "Of 161 random states and tops on covered faces, a search twice as long from another seed found one lower by over 0.1 eV for 29 (18%), by 1.12 eV at most, and only a higher one for 25. It found one for 1 of the 2 that had none.", "In 14 random cases with no spin in the narrower cells, VASP's r²SCAN+rVV10 gave the saddles' heights over their two ends within 0.008 eV of this program's on average (1.0% of their mean size), and 0.04 eV at worst."], "outcome": "The top is a saddle that was converged on DFT's forces, with a negative curvature along its mode. DFT relaxations from its two sides gave the structures before and after it. Those could stop at 0.05 eV/Å, so either may be a shelf and no true minimum. The saddle's mode hardly changes the reacting Si–Cl distance, so it's mainly another motion, such as a turn, a slide or an approach to the slab.", "top_above_the_reactants_eV": {"covered": {"rev-vdW-DF2": 0.59, "r²SCAN+rVV10": 0.69, "optB88-vdW": 0.63, "RPBE": 0.93, "range": "0.34 eV, 48% of their mean size (0.10 eV without RPBE)"}}, "top_above_the_free_molecule_eV": {"covered": {"rev-vdW-DF2": 0.14, "r²SCAN+rVV10": 0.24, "optB88-vdW": 0.08, "RPBE": 1.18, "range": "1.10 eV, 268% of their mean size (0.16 eV without RPBE)", "signs": "agree"}, "clean": {"r²SCAN+rVV10": -1.27, "optB88-vdW": -0.98, "RPBE": 0.11}}, "top_above_the_products_eV": {"covered": {"rev-vdW-DF2": 1.66, "r²SCAN+rVV10": 1.76, "optB88-vdW": 1.74, "RPBE": 2.24, "range": "0.58 eV, 31% of their mean size (0.10 eV without RPBE)"}, "clean": {"r²SCAN+rVV10": 0.88, "optB88-vdW": 0.73}}, "reaction_energy_eV": {"covered": {"rev-vdW-DF2": -1.07, "r²SCAN+rVV10": -1.07, "optB88-vdW": -1.1, "RPBE": -1.31, "range": "0.24 eV, 21% of their mean size (0.03 eV without RPBE)", "signs": "agree"}, "clean": {"r²SCAN+rVV10": -0.89, "optB88-vdW": -0.51, "RPBE": -0.68}}, "rise_of_the_top_from_the_clean_face_eV": {"r²SCAN+rVV10": 1.51, "optB88-vdW": 1.05, "signs": "agree"}, "rates": {"about": "By transition-state theory, at kT/h over the highest in free energy of the top and the two sides, with no tunnelling, diffusion or count of equivalent paths. Where two fragments meet, a constant is per site, and is to be multiplied by both coverages. The adsorbate's atoms vibrate harmonically on a rigid slab, with imaginary modes and those under 50 cm⁻¹ raised to that, which understates the entropy of what is loosely bound. They leave out the layer's own vibrations and the entropy of its arrangements.", "°C": [200, 300, 400], "forward": {"rev-vdW-DF2_zero_point_change_to_the_top_eV": -0.02, "rev-vdW-DF2_prefactor_over_the_top_at_300_°C_per_s": "1.6e+12", "log10_rate_constant_per_s": {"rev-vdW-DF2": [6.1, 7.2, 8.0], "r²SCAN+rVV10": [5.1, 6.3, 7.2], "optB88-vdW": [5.6, 6.8, 7.6], "RPBE": [2.5, 4.2, 5.4], "range": [3.6, 3.0, 2.6], "range_without_RPBE": [1.0, 0.9, 0.8]}}, "backward": {"rev-vdW-DF2_zero_point_change_to_the_top_eV": -0.01, "rev-vdW-DF2_prefactor_over_the_top_at_300_°C_per_s": "3.9e+12", "log10_rate_constant_per_s": {"rev-vdW-DF2": [-5.0, -1.9, 0.2], "r²SCAN+rVV10": [-6.1, -2.8, -0.5], "optB88-vdW": [-5.9, -2.6, -0.4], "RPBE": [-11.2, -7.0, -4.1], "range": [6.2, 5.1, 4.3], "range_without_RPBE": [1.1, 0.9, 0.7]}}, "from_the_gas": {"about": "Of an ideal gas that is trapped at every collision, and then either leaves or takes this step, on 15 sites a nm².", "collisions_per_site_and_s_at_10_Pa": [6900.0, 6300.0, 5800.0], "log10_chance_per_collision": {"rev-vdW-DF2": [-5.6, -5.2, -4.8], "r²SCAN+rVV10": [-6.7, -6.1, -5.6], "optB88-vdW": [-4.9, -4.6, -4.3], "RPBE": [-16.7, -14.3, -12.6], "range": [11.8, 9.7, 8.3], "range_without_RPBE": [1.8, 1.5, 1.3]}}}, "in_rev-vdW-DF2": {"apart": {"SiHCl3*": "no bond to the slab", "Cl*": "Cl to 1 Si", "SiHCl2*": "Si to 1 Si"}, "along_the_path": {"before": {"eV_against_the_top_on_the_structures_mesh": -0.54, "parting_Si2–Cl4_Å": 2.05, "bonded": "no bond to the slab"}, "top": {"eV_against_the_top_on_the_structures_mesh": 0.0, "parting_Si2–Cl4_Å": 2.18, "bonded": "Si to 1 Si"}, "after": {"eV_against_the_top_on_the_structures_mesh": -1.38, "parting_Si2–Cl4_Å": 3.84, "bonded": "Si to 1 Si; Cl to 1 Si"}}, "at_the_top": {"bonds_to_the_slab_Å": {"Si2–Si(l)": [2.58]}, "own_bonds_Å": {"Cl1–Si2": 2.18, "Si2–H3": 1.48, "Si2–Cl4": 2.18, "Si2–Cl5": 2.12}, "bader_charge_e": -0.46, "bader_charges_e": {"Cl1": -0.73, "Si2": 2.35, "H3": -0.62, "Cl4": -0.72, "Cl5": -0.73}, "work_function_eV": {"the_layer_alone": 4.54, "with_it": 5.24}, "wavenumbers_cm-1": "28i 21 49 49 80 82 125 135 190 321 415 461 809 901 2160", "structure_Å": "Cl1 0.00 0.00 3.70; Si2 -0.31 2.04 4.43; H3 -0.05 1.63 5.83; Cl4 1.11 3.69 4.59; Cl5 -2.35 2.57 4.67; Si(l) -0.57 2.51 1.90"}}, "notes": ["SiHCl3* is bound differently on the clean face (Si to 1 Co; Cl to 1 Co (×2)), so the two faces' values are of unlike states.", "SiHCl3* is taken as it lands from the gas, with no full bond from its Si to the slab. A form with one may be much lower, and may be the one in which it lands on another face.", "In RPBE the reactant lies above the free molecule at this structure, so barriers and rates from that state mean little there."], "doubts": ["Some of these results are doubtful; see the notes after them."], "notes_on_the_results": {"doubts": ["SiHCl3* on the clean face has a pose 0.54 eV lower in rev-vdW-DF2 that counts as broken, though its Si–H distance is only 1.91 Å, so its energy depends on where a bond is taken to end.", "In rev-vdW-DF2 4 of 5 starts of SiHCl3* on the clean face didn't stay as they were. The lowest of those became SiCl3* + H*, 0.54 eV below the given state, which may be short-lived.", "On PET-MAD 16 of 112 starts of SiHCl3* on the clean face broke up, so it may split as it lands. Its state is only the lowest that stayed whole."]}, "run_times": ["a search for a fragment's layers with the learned potential PET-MAD (120 atoms): 4,148 s on 16 vCPUs (AMD EPYC).", "anneals by molecular dynamics, and relaxations with a learned potential, and not DFT (112 atoms): 157 s on one shared H100.", "relaxations with a learned potential, and not DFT (112 atoms): 2 s on one shared H100.", "rev-vdW-DF2 relaxation of a slab in our DFT code, 5 runs (112 atoms): 65 to 104 s each on 16 vCPUs (AMD EPYC).", "rev-vdW-DF2 single point on a slab in our DFT code, with a search for lower electronic states, 4 runs (112 to 117 atoms): 28 to 857 s each on 16 vCPUs (AMD EPYC, Intel Xeon).", "a search for a fragment's poses with the learned potential PET-MAD (117 atoms): 806 s on 16 vCPUs (Intel Xeon).", "a search for a step's saddles with the learned potential PET-MAD (117 atoms): 1,984 s on 16 vCPUs (AMD EPYC).", "rev-vdW-DF2 search for a saddle and its ends in our DFT code, with the learned potential PET-MAD choosing the steps, 3 runs (117 atoms): 326 to 1,606 s each on 16 vCPUs (AMD EPYC, Intel Xeon).", "r²SCAN+rVV10 single point on a slab in our DFT code, with a search for lower electronic states, 2 runs (112 to 117 atoms): 217 to 271 s each on 16 vCPUs (Intel Xeon).", "optB88-vdW single point on a slab in our DFT code, with a search for lower electronic states, 2 runs (112 to 117 atoms): 52 to 183 s each on 16 vCPUs (AMD EPYC, Intel Xeon).", "RPBE single point on a slab in our DFT code, with a search for lower electronic states, 2 runs (112 to 117 atoms): 55 to 97 s each on 16 vCPUs (AMD EPYC).", "rev-vdW-DF2 force constants of an adsorbate by finite differences in our DFT code (117 atoms): 1,295 s on 16 vCPUs (Intel Xeon)."]}